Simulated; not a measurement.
{"formula": "Y2Sc3Ni2", "space_group": "C2/m", "property": "Bader charges", "method": {"name": "r²SCAN, with Bader's analysis of the density", "program": "our DFT code", "known_error": "In our tests on over 100 crystals, our DFT code's and VASP's mean charges of an element differed by 0.01 e in the median, and by about 0.3 e at most, in perchlorates, where our DFT code's match a calculation with all the electrons."}, "notes": ["Sites are numbered by element in the order of the structure's list, and are given only where an element's atoms differ by 0.05 e or more.", "A range is over the atoms of one site, which the magnetic order or its distortion makes unlike.", "A Bader charge is not an oxidation state: in a salt it's usually smaller, and in an alloy it also counts how the atoms share the space.", "Our own script averages the atoms' charges, and gives any maximum of the density on a bond between two like atoms of a non-metal or metalloid to those atoms.", "Electrons between the atoms, as in an electride, count as an atom's unless the density has a maximum there.", "The remaining notes are on the crystal's structure and ground state.", "r²SCAN can give a metal moments that are too large, or that the real one lacks, and can choose the wrong order."], "caution": "The crystal's structure or ground state is in some doubt; see the notes after the results.", "values": {"mean_charges_e": {"Y": 0.99, "Sc": 0.98, "Ni": -2.45}, "charges_of_unlike_sites_e": {"Sc1": 1.12, "Sc2": {"from": 0.86, "to": 0.95}}, "mean_basin_volumes_Å3": {"Y": 21.9, "Sc": 17.1, "Ni": 30.1}}, "structure": {"cell": {"a": 11.649, "b": 3.455, "c": 8.559, "beta": 115.63}, "sites": [["Y", "4i", 0.3399, 0, 0.1997], ["Sc", "2a", 0, 0, 0], ["Sc", "4i", 0.1202, 0, 0.4296], ["Ni", "4i", 0.3364, 0, 0.7621]], "relaxed_in": "r²SCAN", "starting_structure": "a calculated one from the Alexandria database"}, "ground_state": {"method": "r²SCAN", "program": "our DFT code", "energy_above_hull_meV_per_atom": 39, "magnetic_order": "antiferromagnetic", "kind_of_order_is_decided_in_this_method": false}, "notes_on_the_results": {"notes": ["The remaining notes are on the crystal's structure and ground state.", "The magnetic order is undecided, since the lowest states are too close to rank with confidence.", "In its magnetic order, a distortion shifts atoms by up to 0.05 Å, which is averaged out in the structure that is given."]}, "run_times": {"this_property": ["Our DFT code, r²SCAN single point with Bader charges (28 atoms, 200 k-points, spin-polarised): 6.1 min on 16 vCPUs (AMD EPYC)."]}}